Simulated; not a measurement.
{"formula": "Pt2CoGa", "space_group": "I4/mmm", "property": "optical response and colour of a metal", "method": {"name": "r²SCAN", "program": "dft", "known_error": "In our tests on 21 metals, its reflectance near 633 nm missed the measured one by 4 percentage points in the median, but by 19 to 28 in copper, TiN and AuAl₂, and in an earlier test by 38 in VN."}, "notes": ["The spectrum is that of independent particles, without local fields or spin–orbit coupling. The free electrons' damping isn't calculated, but taken as 0.1 eV. The transitions between bands are smeared by 0.1 eV, and their lifetimes, which would smooth peaks and dips, are left out.", "A reflectance is a flat surface's at normal incidence, and the colour is that of its mirror reflection in daylight. They and ε are means over polarisations. The film is free-standing and has that mean ε, and the sunlight is AM1.5G. The sphere is far smaller than the wavelength, and a value for a range is a mean over photon energy.", "These are the figures of the magnetic order that is given, and can change much with that order. The plasma energy and colour can be far off if the moments are false.", "The lowest plasmon is taken as the first energy at which ε₁ rises through zero with an ε₂ under 2, or under 5 if that zero is sharp. The strongest peak of energy loss can lie far higher. Over 8 eV ε₁ often grazes zero, so the plasmon can be many eV wide, and another zero could have counted. Its energy hasn't been tested against measurement.", "The remaining notes are on the crystal's structure and ground state.", "r²SCAN puts the magnetic metals Cr, Fe and Co too low in energy beside many of their compounds, so one that has been made can seem unstable, most of all where that element is among its competing phases.", "r²SCAN can give a metal moments that are too large, or that the real one lacks, and can choose the wrong order."], "structure": {"cell": {"a": 3.925, "c": 7.243}, "sites": [["Pt", "4d", 0, 0.5, 0.25], ["Co", "2a", 0, 0, 0], ["Ga", "2b", 0, 0, 0.5]], "relaxed_in": "r²SCAN", "starting_structure": "a calculated one from the Alexandria database"}, "values": {"unscreened_plasma_energy_of_free_electrons_eV": 5.78, "least_unscreened_plasma_energy_over_polarisations_eV": 5.07, "polarisation_of_plasmon_and_onset": "along c", "lowest_plasmon_eV": 15.83, "interband_onset_eV": null, "reflectance_percent": {"450 nm": 53, "550 nm": 55, "633 nm": 53, "650 nm": 54}, "permittivity_at_633_nm": {"ε1": 2.8, "ε2": 23}, "interband_ε2": {"0.5 eV": 15, "0.75 eV": 20, "1 eV": 22, "1.25 eV": 21, "1.5 eV": 23, "2 eV": 22, "3 eV": 18, "5 eV": 6.5}, "colour_CIELAB": {"L*": 79, "a*": -1, "b*": 1, "C*": 2}, "sunlight_absorbed_by_an_opaque_piece_percent": 41, "daylight_through_a_10_nm_film_percent": 19, "width_of_hyperbolic_range_eV": 0.0, "absorption_of_a_small_sphere_in_water_um2_per_um3": {"400 to 700 nm": 13, "700 to 1350 nm": 5.2}, "mean_interband_ε2_from_800_to_2500_nm": 20}, "ground_state": {"method": "r²SCAN", "program": "dft", "energy_above_hull_meV_per_atom": 2, "magnetic_order": "ferromagnetic"}, "notes_on_the_results": {"notes": ["The free electrons' plasma energy is 5.78 eV (5.1 across c and 7.0 along c). The plasmon is given for light polarised along c, where the crystal conducts best. That polarisation's ε₁ first rises through zero at 1.83 eV, but with an ε₂ of 15 that is too damped to count as a plasmon. The lowest zero that is sharp, or has little loss, is the plasmon at 15.83 eV.", "Up to 8 eV, the mean ε₂ of the transitions between bands has a local peak of 25 at 1.6 eV. For light polarised along c, the ε₂ of the transitions between bands is already over 1 at 0.3 eV, the lowest energy that is looked at, so no onset is given. A clear window, in which it stays under 1 just above the plasmon, is looked for only where the plasmon lies under 5 eV.", "At 633 nm, depending on the polarisation, it reflects 56% across c and 49% along c, a contrast of 7 points.", "The absorption of a small sphere of it in water has no strong, clear peak between 0.5 and 5 eV, but rises to 70 μm² per μm³ by 5 eV. The sphere's plasmon needs ε₁ near −3.5 and a small ε₂.", "From 6.17 eV to 7.24 eV, ε₁ is negative for one polarisation and positive for another, and that is the widest of several such stretches. But to count as hyperbolic it has to be larger in size than ε₂ in both, and no such range is 0.05 eV wide. Within that stretch it comes nearest at 7.04 eV, where ε is 0.39 + 6.4i across c and −1.1 + 6.2i along c."]}, "run_times": {"this_property": ["r²SCAN single point with independent-particle optics (4 atoms, 3,888 k-points, 34 empty bands, k·p interpolation between the k-points, spin-polarised): 17 min on 4 vCPUs (AMD EPYC)."]}}